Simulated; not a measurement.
{"series": "Core levels after adsorption of NH3 on hydroxylated amorphous oxides", "what_changes": "the oxide", "about": "These values are gathered from the members' own records, and the series may have further members that aren't given here. A pair of members is compared in the methods that have both. The methods disagree on it if two put it in opposite orders, each by more than any stated margin, and it's otherwise too close to tell if one is within that margin. Signs are counted likewise. A percentage is null where the mean size is within the margin. Agreement between methods doesn't show that they're right.", "quantities": [{"quantity": "N 1s binding energy from the clean face's vacuum level, in eV", "methods_and_checks": ["Plane-wave PAW DFT in VASP 6.6.1, as the difference of total energies with and without a core hole, corrected on a surface for the hole's periodic images. Each functional takes the same structure, which r²SCAN+rVV10 in our DFT code relaxed, mostly from a learned potential's proposal. Each element's binding energies are tied to one measured line, so the functionals' agreement on their size shows little, and it's their changes between members that test them. The runs have a frozen core, and on our test molecules r²SCAN's 2p shifts of Al, Si, P and S were on average 6 to 7% larger than all-electron PySCF's, by up to 0.6 eV, and some metals' were off by as large a share or more. A small shift whose initial- and final-state parts nearly cancel can be off by a larger one. A member with unlike atoms of an element gives the sort that its note names. Unless the quantity names an element, that atom can be of another element from one member to the next, as the one that binds comes first. Outside metals each face has its own zero, its vacuum level, so a change of binding energy between faces includes that of their potentials, and spectra wouldn't show it as it stands. Members can differ in their site and coverage, and their own records have the known errors."], "members": [{"member": "amorphous Al₂O₃ with 7.2 OH per nm²", "note": "1s of N in NH3, bonded to 3 H, and to Al of the surface", "r²SCAN": 406.72, "HSE06": 406.78, "PBEsol": 406.61}, {"member": "amorphous SiO₂ with 4.1 OH per nm²", "note": "1s of N in NH3 (which has no bond to the surface), bonded to 3 H; its sort is unchecked against measurements", "r²SCAN": 405.66, "HSE06": 405.67, "PBEsol": 405.59}, {"member": "amorphous InGaZnO₄ with 6.9 OH per nm²", "note": "1s of N in NH3, bonded to 3 H, and to Ga of the surface; its sort is unchecked against measurements", "r²SCAN": 405.36, "HSE06": 405.44, "PBEsol": 405.22}, {"member": "amorphous HfO₂ with 6.7 OH per nm²", "note": "1s of N in NH3, bonded to 3 H, and to Hf of the surface; its sort is unchecked against measurements", "r²SCAN": 405.18, "HSE06": 405.23, "PBEsol": 405.06}], "agreement": {"margin": 0.1, "all methods": {"on_each_member's_sign": {"agree": 4, "disagree": 0}, "on_each_pair's_order": {"agree": 6, "disagree": 0}}, "HSE06 against r²SCAN": {"on_each_member's_sign": {"agree": 4, "disagree": 0}, "on_each_pair's_order": {"agree": 6, "disagree": 0}, "mean_difference": 0.05, "mean_absolute_difference_as_percent_of_the_mean_size": 0.0, "mean_absolute_difference_in_changes_between_members_as_percent_of_their_mean_size": 4.5}, "PBEsol against r²SCAN": {"on_each_member's_sign": {"agree": 4, "disagree": 0}, "on_each_pair's_order": {"agree": 6, "disagree": 0}, "mean_difference": -0.11, "mean_absolute_difference_as_percent_of_the_mean_size": 0.0, "mean_absolute_difference_in_changes_between_members_as_percent_of_their_mean_size": 4.5}}}, {"quantity": "shift from free NH3's N bonded to 3 H, in eV", "methods_and_checks": ["Plane-wave PAW DFT in VASP 6.6.1, as the difference of total energies with and without a core hole, corrected on a surface for the hole's periodic images. Each functional takes the same structure, which r²SCAN+rVV10 in our DFT code relaxed, mostly from a learned potential's proposal. Each element's binding energies are tied to one measured line, so the functionals' agreement on their size shows little, and it's their changes between members that test them. The runs have a frozen core, and on our test molecules r²SCAN's 2p shifts of Al, Si, P and S were on average 6 to 7% larger than all-electron PySCF's, by up to 0.6 eV, and some metals' were off by as large a share or more. A small shift whose initial- and final-state parts nearly cancel can be off by a larger one. A member with unlike atoms of an element gives the sort that its note names. Unless the quantity names an element, that atom can be of another element from one member to the next, as the one that binds comes first. Outside metals each face has its own zero, its vacuum level, so a change of binding energy between faces includes that of their potentials, and spectra wouldn't show it as it stands. Members can differ in their site and coverage, and their own records have the known errors."], "members": [{"member": "amorphous Al₂O₃ with 7.2 OH per nm²", "note": "1s of N in NH3, bonded to 3 H, and to Al of the surface; counted from free NH3's N bonded to 3 H", "r²SCAN": 1.2, "HSE06": 1.26, "PBEsol": 1.09}, {"member": "amorphous SiO₂ with 4.1 OH per nm²", "note": "1s of N in NH3 (which has no bond to the surface), bonded to 3 H; counted from free NH3's N bonded to 3 H; its sort is unchecked against measurements", "r²SCAN": 0.14, "HSE06": 0.15, "PBEsol": 0.07}, {"member": "amorphous InGaZnO₄ with 6.9 OH per nm²", "note": "1s of N in NH3, bonded to 3 H, and to Ga of the surface; counted from free NH3's N bonded to 3 H; its sort is unchecked against measurements", "r²SCAN": -0.16, "HSE06": -0.08, "PBEsol": -0.3}, {"member": "amorphous HfO₂ with 6.7 OH per nm²", "note": "1s of N in NH3, bonded to 3 H, and to Hf of the surface; counted from free NH3's N bonded to 3 H; its sort is unchecked against measurements", "r²SCAN": -0.34, "HSE06": -0.29, "PBEsol": -0.46}], "agreement": {"margin": 0.1, "all methods": {"on_each_member's_sign": {"agree": 2, "disagree": 0, "too_close_to_tell": 2}, "on_each_pair's_order": {"agree": 6, "disagree": 0}}, "HSE06 against r²SCAN": {"on_each_member's_sign": {"agree": 3, "disagree": 0, "too_close_to_tell": 1}, "on_each_pair's_order": {"agree": 6, "disagree": 0}, "mean_difference": 0.05, "mean_absolute_difference_as_percent_of_the_mean_size": 10.9, "mean_absolute_difference_in_changes_between_members_as_percent_of_their_mean_size": 4.5}, "PBEsol against r²SCAN": {"on_each_member's_sign": {"agree": 3, "disagree": 0, "too_close_to_tell": 1}, "on_each_pair's_order": {"agree": 6, "disagree": 0}, "mean_difference": -0.11, "mean_absolute_difference_as_percent_of_the_mean_size": 23.9, "mean_absolute_difference_in_changes_between_members_as_percent_of_their_mean_size": 4.5}}}, {"quantity": "shift from the substrate's own line, of a surface atom that the species has changed, in eV", "methods_and_checks": ["Plane-wave PAW DFT in VASP 6.6.1, as the difference of total energies with and without a core hole, corrected on a surface for the hole's periodic images. Each functional takes the same structure, which r²SCAN+rVV10 in our DFT code relaxed, mostly from a learned potential's proposal. Each element's binding energies are tied to one measured line, so the functionals' agreement on their size shows little, and it's their changes between members that test them. The runs have a frozen core, and on our test molecules r²SCAN's 2p shifts of Al, Si, P and S were on average 6 to 7% larger than all-electron PySCF's, by up to 0.6 eV, and some metals' were off by as large a share or more. A small shift whose initial- and final-state parts nearly cancel can be off by a larger one. A member with unlike atoms of an element gives the sort that its note names. Unless the quantity names an element, that atom can be of another element from one member to the next, as the one that binds comes first. Outside metals each face has its own zero, its vacuum level, so a change of binding energy between faces includes that of their potentials, and spectra wouldn't show it as it stands. Members can differ in their site and coverage, and their own records have the known errors."], "members": [{"member": "amorphous Al₂O₃ with 7.2 OH per nm²", "note": "2p3/2 of surface Al bonded to 5 O, and to N of the species", "r²SCAN": 0.65, "HSE06": 0.65, "PBEsol": 0.62}, {"member": "amorphous InGaZnO₄ with 6.9 OH per nm²", "note": "2p3/2 of surface Ga bonded to 4 O, and to N of the species; its sort is unchecked against measurements", "r²SCAN": 0.51, "HSE06": 0.54, "PBEsol": 0.52}, {"member": "amorphous HfO₂ with 6.7 OH per nm²", "note": "4f7/2 of surface Hf bonded to 6 O, and to N of the species; its sort is unchecked against measurements", "r²SCAN": 0.24, "HSE06": 0.25, "PBEsol": 0.22}], "agreement": {"margin": 0.1, "all methods": {"on_each_member's_sign": {"agree": 3, "disagree": 0}, "on_each_pair's_order": {"agree": 2, "disagree": 0, "too_close_to_tell": 1}}, "HSE06 against r²SCAN": {"on_each_member's_sign": {"agree": 3, "disagree": 0}, "on_each_pair's_order": {"agree": 3, "disagree": 0}, "mean_difference": 0.0133, "mean_absolute_difference_as_percent_of_the_mean_size": 2.9, "mean_absolute_difference_in_changes_between_members_as_percent_of_their_mean_size": 7.3}, "PBEsol against r²SCAN": {"on_each_member's_sign": {"agree": 3, "disagree": 0}, "on_each_pair's_order": {"agree": 2, "disagree": 0, "too_close_to_tell": 1}, "mean_difference": -0.0133, "mean_absolute_difference_as_percent_of_the_mean_size": 4.3, "mean_absolute_difference_in_changes_between_members_as_percent_of_their_mean_size": 9.8}}}]}